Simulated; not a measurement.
{"formula": "RbTl2NbBr8", "space_group": "P2/m", "property": "Bader charges", "method": {"name": "r²SCAN+rVV10, with Bader's analysis of the density", "program": "our DFT code", "known_error": "In our tests on over 100 crystals, our DFT code's and VASP's mean charges of an element differed by 0.01 e in the median, and by about 0.3 e at most, in perchlorates, where our DFT code's match a calculation with all the electrons."}, "notes": ["Sites are numbered by element in the order of the structure's list, and are given only where an element's atoms differ by 0.05 e or more.", "A Bader charge is not an oxidation state: in a salt it's usually smaller, and in an alloy it also counts how the atoms share the space.", "Our own script averages the atoms' charges, and gives any maximum of the density on a bond between two like atoms of a non-metal or metalloid to those atoms.", "The values leave out spin–orbit coupling."], "caution": "The crystal's structure or ground state is in some doubt; see the notes after the results.", "values": {"mean_charges_e": {"Rb": 0.87, "Tl": 0.69, "Nb": 2.13, "Br": -0.55}, "charges_of_unlike_sites_e": {"Br1": -0.66, "Br2": -0.48, "Br3": -0.52}, "mean_basin_volumes_Å3": {"Rb": 30.0, "Tl": 31.8, "Nb": 12.3, "Br": 38.1}}, "structure": {"cell": {"a": 6.199, "b": 9.725, "c": 7.587, "beta": 114.48}, "sites": [["Rb", "1a", 0, 0, 0], ["Tl", "2k", 0, 0.2317, 0.5], ["Nb", "1b", 0, 0.5, 0], ["Br", "2m", 0.3283, 0, 0.7207], ["Br", "2n", 0.2275, 0.5, 0.7937], ["Br", "4o", 0.271, 0.3143, 0.2174]], "relaxed_in": "r²SCAN+rVV10", "starting_structure": "a calculated one from the Alexandria database"}, "ground_state": {"method": "r²SCAN+rVV10", "program": "our DFT code", "energy_above_hull_meV_per_atom": 68, "magnetic_order": "none"}, "notes_on_the_results": {"notes": ["The remaining notes are on the crystal's structure and ground state.", "The crystal's strongest bonds, judged by their lengths, formed layers before its relaxation, and now form a three-dimensional network.", "At its size, the gap in r²SCAN+rVV10 is typically 20 to 40% too narrow, by our tests, and can be under half the real one."]}, "run_times": {"this_property": ["Our DFT code, r²SCAN+rVV10 single point with Bader charges (12 atoms, 100 k-points): 9 s on 16 vCPUs (Intel Xeon)."]}}